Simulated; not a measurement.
{"formula": "MgRh2Zn6", "space_group": "C2/m", "property": "plasma frequency and Fermi velocity", "method": {"name": "r²SCAN", "program": "The DFT code and BoltzTraP2 26.3.1", "known_error": "In our tests on 28 metals, its plasma frequencies missed the measured ones by 13% in the median and were mostly too high, most of all in the magnets Fe and FeSn, at 1.7 and 2.6 times the measured."}, "notes": ["BoltzTraP2 interpolated the bands from 3630 irreducible k-points. The sums over the Fermi surface are at 300 K, without spin–orbit coupling. The plasma frequency is Drude's, unscreened. All electrons are taken to have one mean free path λ, which isn't calculated. Correlations that make electrons heavier are left out."], "structure": {"cell": {"a": 11.877, "b": 3.676, "c": 6.11, "beta": 109.32}, "sites": [["Mg", "2a", 0, 0, 0], ["Rh", "4i", 0.4392, 0, 0.6687], ["Zn", "4i", 0.1044, 0, 0.6551], ["Zn", "4i", 0.2242, 0, 0.3383], ["Zn", "4i", 0.3319, 0, 0.0039]], "relaxed_in": "r²SCAN", "starting_structure": "a calculated one from the Alexandria database"}, "values": {"plasma_frequency_eV": 5.65, "rms_fermi_velocity_1e5_m_per_s": 7.42, "resistivity_times_mean_free_path_1e-16_ohm_m2": 12.0, "lowest_plasma_frequency_eV": 4.77, "highest_plasma_frequency_eV": 6.53, "resistivity_times_mean_free_path_along_best_axis_1e-16_ohm_m2": 9.14, "resistivity_times_mean_free_path_along_worst_axis_1e-16_ohm_m2": 16.5}, "ground_state": {"method": "r²SCAN", "program": "dft", "energy_above_hull_meV_per_atom": 82, "magnetic_order": "none"}, "notes_on_the_results": {"notes": ["The plasma frequency is 6.53 eV along b, 5.50 at 29° from the normal to the ab plane and 4.77 at 6° from [10−1], with a root mean square of 5.65. On their own k-mesh, these sums have 0.31 states per eV and atom at the Fermi level.", "The resistivity times λ is 9.14 × 10⁻¹⁶ Ω m² along b, 12.5 at 23° from [101] and 16.5 at 14° from [10−1], with a harmonic mean of 12.0."]}, "run_times": {"this_property": ["r²SCAN single point with band energies, 8 runs (9 atoms, 432 k-points): from 10 s (bands at 176 k-points) to 34 s (bands at 1,815 k-points) on 16 vCPUs (AMD EPYC), summing to 2.6 min.", "BoltzTraP2, band interpolation and Boltzmann transport, 3 runs (9 atoms, 5 bands): from 7 s (176 irreducible k-points) to 13 s (1,241 irreducible k-points) on 4 vCPUs (AMD EPYC), summing to 28 s.", "BoltzTraP2, band interpolation and Boltzmann transport (9 atoms, 5 bands, 3,630 irreducible k-points): 34 s on 32 vCPUs (AMD EPYC).", "Together these used 61 vCPU-minutes."]}}